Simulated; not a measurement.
{"material": "amorphous Al₇₇Ti₁₄Hf₉ oxide", "family": "optical oxide films and glasses", "design": {"base": "Al", "second": "Hf", "second_percent": 9, "third": "Ti", "third_percent": 14, "fourth": null, "fourth_percent": 0}, "nominal_atomic_percent": {"Al": 29.45, "Hf": 3.44, "O": 61.76, "Ti": 5.35}, "method": "One cell of this glass, which learned potentials quenched from the melt and DFT then relaxed. One cell's values scatter about the glass's. Springs kept the hot anions from pairing. So fast a quench leaves more disorder than a real glass has, and the composition may really crystallise or unmix. VASP then calculated the cells in r²SCAN+rVV10 at one k-point, without spin. A learned potential proposes how the ions follow a strain or a field, and directions in which it slides are pinned. That can leave one cell's modulus a fifth too high. The moduli are Voigt's averages, an upper bound. Neighbours are counted within 1.32 times the cation's usual distance to its three nearest anions, and their means are over the cations. The mean bond length averages each kind of bond's median. The formation energy is from the elements' crystals and molecules, with no correction. The electrons' responses are plain r²SCAN's. The spectrum is of independent electrons on a finer mesh, with the empty bands raised by HSE06's shift. Tauc's line is fitted where α is 30,000 to 200,000 per cm, and no gap is given where it ends well below the cells' lowest transitions. The index is at 633 nm, from ε∞ in a finite field, with that spectrum's dispersion.", "check_against_measurements": {"summary": "Against measurements on dense films and bulk glasses of oxides and oxynitrides, this method's mean error, and its root-mean-square error in a change, were: density 1% low and 5% (45 cases); Young's modulus 18% low and 21% (29 cases); index 1% high and 3% (34 cases); dielectric constant κ 3% low and 37% (76 cases); Tauc gap 13% low and 23% (31 cases, and 1 with no value). Over amorphous materials of all sorts, they were 1% high and 2% for 50 bond lengths, and 1% high and 13% for 53 coordination numbers. No formation energy or thermal conductivity was compared.", "properties": {"density": {"bar": "met", "least_change_taken_as_resolved": "12%"}, "Young's modulus": {"bar": "missed, with an error in a change of 21% (23% among films), against a bar of 11% and 64% for predicting no change", "least_change_taken_as_resolved": "26%"}, "refractive index": {"bar": "missed, with an error in a change of 4.1% among films, against a bar of 3.5% and 19% for predicting no change", "least_change_taken_as_resolved": "7%"}, "dielectric constant κ": {"bar": "missed, with an error in a change of 37% (45% among films), against a bar of 15% and 90% for predicting no change", "least_change_taken_as_resolved": "57%"}, "Tauc gap": {"bar": "missed, with an error in a change of 23%, against a bar of 9% and 39% for predicting no change", "least_change_taken_as_resolved": "26%"}, "mean bond length": {"bar": "missed, with an error in a change of 2.7% among films, against a bar of 2% and 22% for predicting no change", "least_change_taken_as_resolved": "4%"}, "mean coordination number": {"bar": "missed, with an error in a change of 13% (15% among films), against a bar of 10% and 69% for predicting no change", "least_change_taken_as_resolved": "17%"}}}, "atoms_in_the_cell": {"Al": 30, "Hf": 3, "O": 63, "Ti": 6}, "density_g_per_cm3": 4.08, "youngs_modulus_gpa": 156.727, "mean_coordination": 5.077, "mean_bond_length_angstrom": 1.873, "formation_energy_ev_per_atom": -3.285, "static_dielectric_constant": 13.134, "refractive_index": 1.875, "tauc_gap_ev": 4.252, "bulk_modulus_gpa": 130.8, "shear_modulus_gpa": 60.266, "electronic_dielectric_constant": 3.416, "hse06_gap_between_levels_at_gamma_ev": 3.872, "failures": [], "structure_from_the_learned_potential": {"cubic_cell_side_angstrom": 10.241, "positions_angstrom": {"Al": [[6.946, 6.32, 4.241], [6.593, 5.168, 6.678], [0.469, 8.162, 8.665], [6.925, 2.175, 6.756], [1.711, 3.467, 9.447], [5.292, 3.485, 4.062], [2.826, 10.109, 2.987], [1.053, 0.956, 5.352], [6.393, 8.119, 6.703], [4.285, 1.843, 8.543], [6.982, 1.575, 3.142], [7.506, 3.985, 9.53], [2.807, 7.026, 10.233], [3.094, 5.05, 2.656], [5.23, 9.292, 4.359], [2.527, 3.655, 6.255], [8.985, 10.214, 7.309], [7.829, 9.521, 2.048], [1.092, 2.467, 2.574], [6.818, 1.383, 9.967], [4.034, 1.603, 5.487], [10.029, 5.415, 3.046], [5.3, 6.3, 8.793], [6.308, 4.947, 1.427], [8.47, 9.932, 4.729], [0.01, 8.391, 2.18], [3.865, 10.041, 0.078], [7.473, 8.497, 9.645], [2.154, 6.073, 7.636], [4.322, 6.372, 5.443]], "Hf": [[4.277, 2.557, 1.324], [9.704, 5.904, 10.144], [9.64, 0.947, 10.084]], "O": [[5.991, 7.71, 4.859], [3.995, 8.339, 0.172], [6.088, 3.376, 0.454], [0.019, 9.854, 8.475], [1.491, 5.603, 3.362], [8.467, 1.56, 4.322], [1.005, 4.722, 0.179], [1.479, 1.07, 3.635], [3.554, 0.168, 8.609], [3.33, 2.827, 9.701], [8.593, 5.593, 4.105], [9.926, 4.522, 5.895], [3.445, 6.067, 8.887], [5.291, 1.959, 2.914], [8.015, 5.042, 0.66], [7.703, 6.564, 6.289], [3.226, 7.964, 5.46], [0.542, 2.254, 8.797], [5.806, 2.023, 5.406], [6.294, 7.886, 8.517], [6.392, 6.363, 2.591], [1.629, 4.264, 7.828], [3.07, 0.621, 1.421], [0.495, 1.793, 1.131], [10.035, 3.606, 3.183], [3.977, 0.316, 4.264], [6.065, 1.941, 8.261], [1.125, 7.503, 10.175], [9.452, 9.454, 1.026], [1.65, 8.642, 2.933], [8.259, 2.396, 9.747], [3.725, 6.27, 3.816], [8.65, 1.719, 7.16], [3.33, 6.335, 1.462], [4.434, 8.754, 2.781], [6.763, 8.531, 1.045], [0.413, 7.231, 5.058], [3.563, 3.212, 4.725], [5.23, 6.504, 6.954], [5.751, 5.073, 5.02], [5.158, 0.981, 0.127], [6.812, 10.031, 3.724], [2.502, 0.373, 6.162], [7.595, 3.735, 6.203], [9.066, 4.504, 8.546], [2.862, 5.465, 6.12], [3.684, 2.498, 7.042], [8.96, 8.897, 3.361], [5.593, 6.146, 0.281], [7.148, 3.478, 3.419], [9.798, 6.689, 1.863], [2.186, 8.061, 7.856], [7.568, 0.986, 1.536], [8.953, 7.607, 9.255], [4.813, 4.333, 2.444], [9.97, 10.146, 5.739], [7.752, 9.346, 6.346], [1.013, 2.579, 5.996], [5.079, 9.424, 6.388], [6.384, 4.837, 8.386], [2.536, 3.389, 2.139], [0.346, 6.569, 7.685], [7.768, 10.202, 9.192]], "Ti": [[9.576, 6.245, 6.111], [8.631, 3.447, 4.496], [3.3, 9.287, 7.024], [5.057, 7.433, 1.676], [2.068, 7.25, 4.193], [9.925, 3.236, 7.468]]}}, "structure_relaxed_by_dft": {"cubic_cell_side_angstrom": 10.243, "positions_angstrom": {"Al": [[6.941, 6.323, 4.236], [6.596, 5.176, 6.68], [0.467, 8.167, 8.659], [6.923, 2.186, 6.755], [1.715, 3.468, 9.454], [5.293, 3.486, 4.057], [2.816, 10.108, 2.989], [1.043, 0.953, 5.364], [6.387, 8.123, 6.706], [4.279, 1.843, 8.535], [6.991, 1.585, 3.128], [7.512, 3.99, 9.526], [2.804, 7.017, 0.001], [3.098, 5.047, 2.65], [5.231, 9.291, 4.349], [2.526, 3.652, 6.251], [8.964, 10.223, 7.334], [7.835, 9.526, 2.05], [1.093, 2.482, 2.591], [6.817, 1.396, 9.959], [4.036, 1.601, 5.474], [10.031, 5.428, 3.068], [5.296, 6.303, 8.793], [6.32, 4.938, 1.431], [8.464, 9.931, 4.739], [0.004, 8.392, 2.192], [3.873, 10.037, 0.077], [7.476, 8.505, 9.636], [2.151, 6.068, 7.64], [4.322, 6.369, 5.448]], "Hf": [[4.282, 2.553, 1.321], [9.712, 5.907, 10.141], [9.634, 0.956, 10.105]], "O": [[5.99, 7.712, 4.861], [4.0, 8.332, 0.156], [6.095, 3.366, 0.447], [0.021, 9.861, 8.485], [1.497, 5.601, 3.355], [8.468, 1.569, 4.318], [1.016, 4.729, 0.178], [1.479, 1.076, 3.648], [3.558, 0.166, 8.61], [3.333, 2.826, 9.698], [8.587, 5.595, 4.118], [9.923, 4.522, 5.902], [3.447, 6.068, 8.891], [5.298, 1.956, 2.911], [8.023, 5.038, 0.663], [7.703, 6.573, 6.302], [3.235, 7.955, 5.46], [0.544, 2.254, 8.815], [5.803, 2.033, 5.405], [6.284, 7.894, 8.523], [6.388, 6.364, 2.587], [1.627, 4.256, 7.829], [3.078, 0.612, 1.422], [0.475, 1.806, 1.159], [10.041, 3.619, 3.206], [3.973, 0.308, 4.26], [6.058, 1.946, 8.258], [1.124, 7.496, 10.166], [9.455, 9.45, 1.03], [1.643, 8.645, 2.939], [8.265, 2.402, 9.732], [3.714, 6.246, 3.833], [8.649, 1.732, 7.151], [3.34, 6.345, 1.472], [4.43, 8.733, 2.779], [6.77, 8.542, 1.038], [0.412, 7.207, 5.044], [3.561, 3.211, 4.719], [5.235, 6.51, 6.954], [5.749, 5.078, 5.018], [5.164, 0.975, 0.129], [6.816, 10.039, 3.718], [2.493, 0.365, 6.165], [7.583, 3.745, 6.19], [9.07, 4.511, 8.542], [2.872, 5.457, 6.132], [3.673, 2.483, 7.034], [8.959, 8.896, 3.37], [5.6, 6.143, 0.28], [7.153, 3.483, 3.399], [9.8, 6.691, 1.871], [2.182, 8.054, 7.843], [7.581, 0.988, 1.521], [8.951, 7.61, 9.25], [4.818, 4.332, 2.433], [9.956, 10.153, 5.752], [7.746, 9.341, 6.353], [1.013, 2.576, 6.006], [5.075, 9.434, 6.382], [6.386, 4.843, 8.387], [2.542, 3.387, 2.138], [0.346, 6.56, 7.692], [7.776, 10.21, 9.17]], "Ti": [[9.57, 6.242, 6.128], [8.63, 3.449, 4.503], [3.298, 9.286, 7.027], [5.076, 7.439, 1.65], [2.076, 7.24, 4.191], [9.938, 3.229, 7.48]]}}, "run_times": ["melt and quench on the learned potential PET-MAD-S 1.6, 6 runs (102 atoms): 3,788 to 5,838 s each on 4 vCPUs (AMD EPYC, Intel Xeon).", "r²SCAN+rVV10 relaxation in VASP, 6 runs (102 atoms): 234 to 709 s each on 16 vCPUs (AMD EPYC, Intel Xeon).", "r²SCAN response to a field in VASP, 4 runs (102 atoms): 608 to 1,109 s each on 16 vCPUs (AMD EPYC, Intel Xeon).", "r²SCAN+rVV10 force constants in VASP, 4 runs (102 atoms): 480 to 879 s each on 16 vCPUs (AMD EPYC, Intel Xeon).", "r²SCAN+rVV10 elastic constants in VASP, 6 runs (102 atoms): 699 to 1,951 s each on 16 vCPUs (AMD EPYC, Intel Xeon).", "HSE06 levels in VASP, 4 runs (102 atoms): 92 to 131 s each on 16 vCPUs (Intel Xeon).", "r²SCAN optical spectrum in VASP, 4 runs (102 atoms): 358 to 566 s each on 16 vCPUs (AMD EPYC, Intel Xeon)."]}